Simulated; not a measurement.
{"material": "amorphous Dy₀.₇Ta₀.₃O₁.₃₁N₀.₃₃ on 4H-SiC", "family": "amorphous insulators on GaN and silicon carbide", "design": {"channel": "4H-SiC", "host": "Dy", "guest": "Ta", "share": 0.3, "nitrogen": 0.2}, "what": "one periodic stack of amorphous Dy₀.₇Ta₀.₃O₁.₃₁N₀.₃₃ and 4H-SiC(0001), with two interfaces", "formula": "Dy25Ta11C120H24N14O56Si120", "method": "Quenched from the melt with the learned potential PET-MAD, and partly relaxed in r²SCAN (our DFT code) with the channel's inner planes held. The barriers use this stack's line-up, HSE06 edges for the channel, and dielectric-dependent PBE0 edges for the vibrating glass. The channel is two mirrored halves, whose backs are capped with hydrogen and face each other across a gap.", "check_against_measurements": {"summary": "Barriers for holes were compared with 18 photoemission values from three groups, mostly of simple oxides on GaN. A change of insulator within one group's values was 0.63 eV off, against 1.03 eV for predicting no change, but among the metal oxides alone it was hardly better than predicting no change. Barriers for electrons failed the same check (1.6 eV off, no better than no change), and oxynitrides, the interface's own dipole and the other properties are unchecked.", "properties": {"barrier for holes": {"bar": "missed, with an error in a change of 0.63 eV, where 0.5 was allowed and predicting no change gives 1.03", "least_change_taken_as_resolved": "0.65 eV"}}, "failed": {"barrier for electrons": "an error in a change of 1.63 eV, against a bar of 0.50 and 1.60 for predicting no change"}}, "known_limit": "Against 12 measured cases on GaN and SiC, ten of this method's conduction edges were within about 0.8 eV, as often high as low. MgO's was about 3 eV too low, and that of an oxide of Al and Ti 1.5 eV too high. So a change in the barrier for electrons between insulators was no better than predicting none. Where our DFT code holds a lanthanide's 4f shell in the core, it uses pslibrary's PAW files with an added f projector. That projector was set by agreement with VASP, so a repeat in VASP isn't wholly independent.", "caveats": ["The learned potential treated Dy as Y. DFT has Dy with its 4f shell in the core, so the edges leave out any 4f levels.", "By our own rule, a cell is partly crystallised if its cations' strongest Bragg peak is over half a perfect crystal's. Glassy ones have 0.15 to 0.4 of it, and some lie between.", "The hybrid's gaps of these glasses can miss those of real films by about 2 eV either way. Silica's is 9.9 eV against a measured 8.9 (Afanas'ev and Stesmans, 2000), and MgO's barriers on GaN are 2.3 eV for holes and 0.1 for electrons, against a measured 1.2 and 2.8 (Supardan and colleagues, 2019)."], "quench_ps": 13.8, "partly_crystallised": false, "strongest_bragg_peak_of_the_cations": 0.383, "barriers_ev": {"electrons": -0.35, "holes": 1.849}, "r2scan_gap_at_one_k_point_ev": 2.248, "largest_force_left_ev_angstrom": 0.092, "structure_from_learned_potential": {"lattice_angstrom": [[9.228, 5.328, 0.0], [-9.228, 5.328, 0.0], [0.0, 0.0, 44.899]], "sites_fractional": [["Si", 0.0048, 0.5082, 0.6126], ["Si", 0.169, 0.8408, 0.6111], ["Si", 0.0002, 0.0039, 0.6127], ["Si", 0.1649, 0.3349, 0.6093], ["Si", 0.3385, 0.6688, 0.6098], ["Si", 0.335, 0.1726, 0.6104], ["Si", 0.5093, 0.5077, 0.6096], ["Si", 0.669, 0.8379, 0.6093], ["Si", 0.4996, 0.0057, 0.6104], ["Si", 0.6695, 0.3392, 0.611], ["Si", 0.8387, 0.6691, 0.6094], ["Si", 0.834, 0.1704, 0.6109], ["C", 0.1706, 0.6724, 0.5975], ["C", 0.334, 0.0053, 0.5964], ["C", 0.1666, 0.1686, 0.597], ["C", 0.3353, 0.5007, 0.5964], ["C", 0.5016, 0.8382, 0.5965], ["C", 0.5024, 0.3369, 0.5963], ["C", 0.6726, 0.6732, 0.5955], ["C", 0.8362, 0.0052, 0.5967], ["C", 0.6683, 0.1705, 0.5969], ["C", 0.8373, 0.5017, 0.5965], ["C", 0.0034, 0.8397, 0.5968], ["C", 1.0, 0.3385, 0.5972], ["Si", 0.1668, 0.6675, 0.5549], ["Si", 0.3332, 0.0008, 0.5543], ["Si", 0.1664, 0.1665, 0.5545], ["Si", 0.3335, 0.4998, 0.5543], ["Si", 0.5001, 0.8343, 0.5543], ["Si", 0.5004, 0.3337, 0.5544], ["Si", 0.6678, 0.6678, 0.554], ["Si", 0.8342, 0.0009, 0.5545], ["Si", 0.6671, 0.1673, 0.5545], ["Si", 0.8341, 0.4998, 0.5545], ["Si", 0.0007, 0.835, 0.5547], ["Si", 0.9995, 0.3344, 0.5546], ["C", 0.1667, 0.5, 0.5404], ["C", 0.3333, 0.8333, 0.5404], ["C", 0.1667, 1.0, 0.5404], ["C", 0.3333, 0.3333, 0.5404], ["C", 0.5, 0.6667, 0.5404], ["C", 0.5, 0.1667, 0.5404], ["C", 0.6667, 0.5, 0.5404], ["C", 0.8333, 0.8333, 0.5404], ["C", 0.6667, 1.0, 0.5404], ["C", 0.8333, 0.3333, 0.5404], ["C", 0.0, 0.6667, 0.5404], ["C", 0.0, 0.1667, 0.5404], ["Si", 0.1667, 0.5, 0.4982], ["Si", 0.3333, 0.8333, 0.4982], ["Si", 0.1667, 1.0, 0.4982], ["Si", 0.3333, 0.3333, 0.4982], ["Si", 0.5, 0.6667, 0.4982], ["Si", 0.5, 0.1667, 0.4982], ["Si", 0.6667, 0.5, 0.4982], ["Si", 0.8333, 0.8333, 0.4982], ["Si", 0.6667, 1.0, 0.4982], ["Si", 0.8333, 0.3333, 0.4982], ["Si", 0.0, 0.6667, 0.4982], ["Si", 0.0, 0.1667, 0.4982], ["C", 0.1667, 0.6667, 0.4841], ["C", 0.3333, 0.0, 0.4841], ["C", 0.1667, 0.1667, 0.4841], ["C", 0.3333, 0.5, 0.4841], ["C", 0.5, 0.8333, 0.4841], ["C", 0.5, 0.3333, 0.4841], ["C", 0.6667, 0.6667, 0.4841], ["C", 0.8333, 0.0, 0.4841], ["C", 0.6667, 0.1667, 0.4841], ["C", 0.8333, 0.5, 0.4841], ["C", 0.0, 0.8333, 0.4841], ["C", 0.0, 0.3333, 0.4841], ["Si", 0.1667, 0.6667, 0.4421], ["Si", 0.3333, 0.0, 0.4421], ["Si", 0.1667, 0.1667, 0.4421], ["Si", 0.3333, 0.5, 0.4421], ["Si", 0.5, 0.8333, 0.4421], ["Si", 0.5, 0.3333, 0.4421], ["Si", 0.6667, 0.6667, 0.4421], ["Si", 0.8333, 0.0, 0.4421], ["Si", 0.6667, 0.1667, 0.4421], ["Si", 0.8333, 0.5, 0.4421], ["Si", 0.0, 0.8333, 0.4421], ["Si", 0.0, 0.3333, 0.4421], ["C", 1.0, 0.5, 0.4282], ["C", 0.1667, 0.8333, 0.4282], ["C", 0.0, 0.0, 0.4282], ["C", 0.1667, 0.3333, 0.4282], ["C", 0.3333, 0.6667, 0.4282], ["C", 0.3333, 0.1667, 0.4282], ["C", 0.5, 0.5, 0.4282], ["C", 0.6667, 0.8333, 0.4282], ["C", 0.5, 1.0, 0.4282], ["C", 0.6667, 0.3333, 0.4282], ["C", 0.8333, 0.6667, 0.4282], ["C", 0.8333, 0.1667, 0.4282], ["Si", 1.0, 0.5, 0.386], ["Si", 0.1667, 0.8333, 0.386], ["Si", 0.0, 0.0, 0.386], ["Si", 0.1667, 0.3333, 0.386], ["Si", 0.3333, 0.6667, 0.386], ["Si", 0.3333, 0.1667, 0.386], ["Si", 0.5, 0.5, 0.386], ["Si", 0.6667, 0.8333, 0.386], ["Si", 0.5, 1.0, 0.386], ["Si", 0.6667, 0.3333, 0.386], ["Si", 0.8333, 0.6667, 0.386], ["Si", 0.8333, 0.1667, 0.386], ["C", 0.1667, 0.6667, 0.372], ["C", 0.3333, 0.0, 0.372], ["C", 0.1667, 0.1667, 0.372], ["C", 0.3333, 0.5, 0.372], ["C", 0.5, 0.8333, 0.372], ["C", 0.5, 0.3333, 0.372], ["C", 0.6667, 0.6667, 0.372], ["C", 0.8333, 0.0, 0.372], ["C", 0.6667, 0.1667, 0.372], ["C", 0.8333, 0.5, 0.372], ["C", 0.0, 0.8333, 0.372], ["C", 0.0, 0.3333, 0.372], ["H", 0.1667, 0.6667, 0.3482], ["H", 0.3333, 0.0, 0.3482], ["H", 0.1667, 0.1667, 0.3482], ["H", 0.3333, 0.5, 0.3482], ["H", 0.5, 0.8333, 0.3482], ["H", 0.5, 0.3333, 0.3482], ["H", 0.6667, 0.6667, 0.3482], ["H", 0.8333, 0.0, 0.3482], ["H", 0.6667, 0.1667, 0.3482], ["H", 0.8333, 0.5, 0.3482], ["H", 0.0, 0.8333, 0.3482], ["H", 0.0, 0.3333, 0.3482], ["Si", 0.9948, 0.4972, 0.9983], ["Si", 0.1607, 0.8252, 0.9999], ["Si", 0.0052, 0.0031, 0.0014], ["Si", 0.1653, 0.3324, 0.0015], ["Si", 0.3401, 0.6733, 0.9995], ["Si", 0.3322, 0.1658, 0.0022], ["Si", 0.4951, 0.497, 0.9987], ["Si", 0.6716, 0.8387, 0.9991], ["Si", 0.496, 0.0012, 0.9977], ["Si", 0.6622, 0.3353, 0.9992], ["Si", 0.8316, 0.6688, 0.9976], ["Si", 0.8326, 0.1653, 0.9985], ["C", 0.1662, 0.6624, 0.0131], ["C", 0.3289, 0.9949, 0.0136], ["C", 0.1678, 0.1692, 0.0158], ["C", 0.3331, 0.5023, 0.0135], ["C", 0.5038, 0.8388, 0.0132], ["C", 0.4985, 0.3348, 0.0146], ["C", 0.664, 0.6661, 0.012], ["C", 0.8361, 0.0021, 0.014], ["C", 0.6644, 0.167, 0.0124], ["C", 0.8316, 0.5021, 0.0129], ["C", 0.9979, 0.831, 0.0138], ["C", 0.9976, 0.3329, 0.0133], ["Si", 0.1664, 0.6656, 0.0557], ["Si", 0.3327, 0.9986, 0.0559], ["Si", 0.1667, 0.1672, 0.057], ["Si", 0.3336, 0.5007, 0.056], ["Si", 0.5009, 0.8348, 0.0556], ["Si", 0.5002, 0.3342, 0.0562], ["Si", 0.6663, 0.6663, 0.0552], ["Si", 0.8335, 0.0005, 0.0559], ["Si", 0.666, 0.1664, 0.0552], ["Si", 0.8332, 0.5007, 0.0554], ["Si", 0.9993, 0.8323, 0.0559], ["Si", 0.9992, 0.3333, 0.0558], ["C", 0.1667, 0.5, 0.07], ["C", 0.3333, 0.8333, 0.07], ["C", 0.1667, 1.0, 0.07], ["C", 0.3333, 0.3333, 0.07], ["C", 0.5, 0.6667, 0.07], ["C", 0.5, 0.1667, 0.07], ["C", 0.6667, 0.5, 0.07], ["C", 0.8333, 0.8333, 0.07], ["C", 0.6667, 1.0, 0.07], ["C", 0.8333, 0.3333, 0.07], ["C", 0.0, 0.6667, 0.07], ["C", 0.0, 0.1667, 0.07], ["Si", 0.1667, 0.5, 0.1122], ["Si", 0.3333, 0.8333, 0.1122], ["Si", 0.1667, 1.0, 0.1122], ["Si", 0.3333, 0.3333, 0.1122], ["Si", 0.5, 0.6667, 0.1122], ["Si", 0.5, 0.1667, 0.1122], ["Si", 0.6667, 0.5, 0.1122], ["Si", 0.8333, 0.8333, 0.1122], ["Si", 0.6667, 1.0, 0.1122], ["Si", 0.8333, 0.3333, 0.1122], ["Si", 0.0, 0.6667, 0.1122], ["Si", 0.0, 0.1667, 0.1122], ["C", 0.1667, 0.6667, 0.1262], ["C", 0.3333, 0.0, 0.1262], ["C", 0.1667, 0.1667, 0.1262], ["C", 0.3333, 0.5, 0.1262], ["C", 0.5, 0.8333, 0.1262], ["C", 0.5, 0.3333, 0.1262], ["C", 0.6667, 0.6667, 0.1262], ["C", 0.8333, 0.0, 0.1262], ["C", 0.6667, 0.1667, 0.1262], ["C", 0.8333, 0.5, 0.1262], ["C", 0.0, 0.8333, 0.1262], ["C", 0.0, 0.3333, 0.1262], ["Si", 0.1667, 0.6667, 0.1682], ["Si", 0.3333, 0.0, 0.1682], ["Si", 0.1667, 0.1667, 0.1682], ["Si", 0.3333, 0.5, 0.1682], ["Si", 0.5, 0.8333, 0.1682], ["Si", 0.5, 0.3333, 0.1682], ["Si", 0.6667, 0.6667, 0.1682], ["Si", 0.8333, 0.0, 0.1682], ["Si", 0.6667, 0.1667, 0.1682], ["Si", 0.8333, 0.5, 0.1682], ["Si", 0.0, 0.8333, 0.1682], ["Si", 0.0, 0.3333, 0.1682], ["C", 1.0, 0.5, 0.1821], ["C", 0.1667, 0.8333, 0.1821], ["C", 0.0, 0.0, 0.1821], ["C", 0.1667, 0.3333, 0.1821], ["C", 0.3333, 0.6667, 0.1821], ["C", 0.3333, 0.1667, 0.1821], ["C", 0.5, 0.5, 0.1821], ["C", 0.6667, 0.8333, 0.1821], ["C", 0.5, 1.0, 0.1821], ["C", 0.6667, 0.3333, 0.1821], ["C", 0.8333, 0.6667, 0.1821], ["C", 0.8333, 0.1667, 0.1821], ["Si", 1.0, 0.5, 0.2243], ["Si", 0.1667, 0.8333, 0.2243], ["Si", 0.0, 0.0, 0.2243], ["Si", 0.1667, 0.3333, 0.2243], ["Si", 0.3333, 0.6667, 0.2243], ["Si", 0.3333, 0.1667, 0.2243], ["Si", 0.5, 0.5, 0.2243], ["Si", 0.6667, 0.8333, 0.2243], ["Si", 0.5, 1.0, 0.2243], ["Si", 0.6667, 0.3333, 0.2243], ["Si", 0.8333, 0.6667, 0.2243], ["Si", 0.8333, 0.1667, 0.2243], ["C", 0.1667, 0.6667, 0.2384], ["C", 0.3333, 0.0, 0.2384], ["C", 0.1667, 0.1667, 0.2384], ["C", 0.3333, 0.5, 0.2384], ["C", 0.5, 0.8333, 0.2384], ["C", 0.5, 0.3333, 0.2384], ["C", 0.6667, 0.6667, 0.2384], ["C", 0.8333, 0.0, 0.2384], ["C", 0.6667, 0.1667, 0.2384], ["C", 0.8333, 0.5, 0.2384], ["C", 0.0, 0.8333, 0.2384], ["C", 0.0, 0.3333, 0.2384], ["H", 0.1667, 0.6667, 0.2622], ["H", 0.3333, 0.0, 0.2622], ["H", 0.1667, 0.1667, 0.2622], ["H", 0.3333, 0.5, 0.2622], ["H", 0.5, 0.8333, 0.2622], ["H", 0.5, 0.3333, 0.2622], ["H", 0.6667, 0.6667, 0.2622], ["H", 0.8333, 0.0, 0.2622], ["H", 0.6667, 0.1667, 0.2622], ["H", 0.8333, 0.5, 0.2622], ["H", 0.0, 0.8333, 0.2622], ["H", 0.0, 0.3333, 0.2622], ["Dy", 0.7845, 0.3904, 0.7778], ["O", 0.8501, 0.6653, 0.6451], ["O", 0.7922, 0.5931, 0.7049], ["N", 0.9968, 0.0161, 0.6517], ["O", 0.6108, 0.1647, 0.7842], ["Dy", 0.8425, 0.4167, 0.6847], ["O", 0.4234, 0.7473, 0.8841], ["O", 0.1464, 0.8006, 0.9631], ["O", 0.0505, 0.7828, 0.7768], ["Dy", 0.3481, 0.4691, 0.6728], ["O", 0.3238, 0.9721, 0.8894], ["O", 0.1252, 0.6914, 0.8435], ["O", 0.7889, 0.5281, 0.8152], ["O", 0.5619, 0.5243, 0.8687], ["Ta", 0.5067, 0.1819, 0.67], ["O", 0.8889, 0.8376, 0.8505], ["O", 0.2863, 0.6488, 0.767], ["O", 0.0345, 0.8239, 0.9109], ["O", 0.1401, 0.7937, 0.7117], ["O", 0.7888, 0.7021, 0.7571], ["N", 0.6616, 0.9871, 0.8335], ["O", 0.4747, 0.4186, 0.7043], ["N", 0.661, 0.3367, 0.6495], ["Dy", 0.6289, 0.9681, 0.679], ["O", 0.6425, 0.0726, 0.9044], ["O", 0.8333, 0.1659, 0.9622], ["O", 0.0252, 0.0116, 0.9658], ["O", 0.174, 0.8516, 0.6479], ["Ta", 0.976, 0.7123, 0.7372], ["Dy", 0.2378, 0.7746, 0.8012], ["Ta", 0.4442, 0.7203, 0.7332], ["Dy", 0.267, 0.9853, 0.9341], ["O", 0.4804, 0.9956, 0.9606], ["Dy", 0.3771, 0.5483, 0.8003], ["O", 0.1251, 0.5995, 0.8996], ["Ta", 0.607, 0.4681, 0.8329], ["O", 0.8747, 0.9983, 0.7881], ["O", 0.1508, 0.3263, 0.6465], ["Dy", 0.1264, 0.9007, 0.8633], ["N", 0.9413, 0.5167, 0.7404], ["Dy", 0.6285, 0.5392, 0.923], ["N", 0.4927, 0.021, 0.6489], ["Dy", 0.8656, 0.7842, 0.8052], ["O", 0.6804, 0.7708, 0.9069], ["O", 0.326, 0.1078, 0.7699], ["Dy", 0.5386, 0.8616, 0.93], ["O", 0.6442, 0.1837, 0.7012], ["Dy", 0.4947, 0.0698, 0.7412], ["N", 0.3383, 0.9738, 0.8265], ["Dy", 0.1069, 0.4429, 0.74], ["Dy", 0.5185, 0.0459, 0.8634], ["O", 0.4748, 0.5591, 0.7553], ["N", 0.1904, 0.1295, 0.8337], ["O", 0.4467, 0.3792, 0.8066], ["O", 0.5276, 0.2603, 0.8437], ["Dy", 0.1893, 0.52, 0.9375], ["Dy", 0.1588, 0.9934, 0.684], ["Ta", 0.2391, 0.6165, 0.8631], ["Dy", 0.0624, 0.2277, 0.8113], ["O", 0.1719, 0.3332, 0.9643], ["O", 0.8375, 0.1706, 0.6482], ["Dy", 0.6369, 0.7831, 0.8593], ["Dy", 0.7527, 0.268, 0.9335], ["O", 0.3703, 0.1233, 0.7073], ["O", 0.8093, 0.4965, 0.9103], ["O", 0.0168, 0.523, 0.6496], ["O", 0.3589, 0.6889, 0.9626], ["O", 0.4757, 0.4822, 0.9615], ["N", 0.3298, 0.1717, 0.9647], ["Ta", 0.3536, 0.1444, 0.8129], ["O", 0.6531, 0.342, 0.9632], ["N", 0.6161, 0.7372, 0.7112], ["O", 0.3474, 0.66, 0.6463], ["N", 0.2039, 0.4332, 0.8437], ["O", 0.6867, 0.8514, 0.9626], ["O", 0.1912, 0.332, 0.7718], ["Ta", 0.3013, 0.289, 0.9384], ["O", 0.8867, 0.2577, 0.7904], ["Ta", 0.6237, 0.553, 0.73], ["O", 0.5256, 0.5233, 0.6452], ["Dy", 0.802, 0.9154, 0.7414], ["O", 0.1595, 0.2097, 0.7018], ["N", 0.5941, 0.917, 0.761], ["Dy", 0.8881, 0.9026, 0.9313], ["O", 0.4347, 0.8738, 0.7094], ["O", 0.4564, 0.3224, 0.9109], ["N", 0.2862, 0.5784, 0.7088], ["O", 0.9884, 0.3351, 0.6983], ["Dy", 0.2235, 0.7095, 0.6768], ["Dy", 0.3037, 0.313, 0.8723], ["O", 0.8382, 0.0397, 0.7005], ["Ta", 0.9974, 0.1788, 0.6759], ["N", 0.8371, 0.6779, 0.9578], ["Dy", 0.7982, 0.7802, 0.6744], ["O", 0.67, 0.8442, 0.6458], ["O", 0.6009, 0.3841, 0.7509], ["O", 0.6221, 0.6533, 0.8168], ["N", 0.9841, 0.4966, 0.9592], ["O", 0.1769, 0.1379, 0.91], ["Dy", 0.3273, 0.2731, 0.7405], ["O", 0.9583, 0.8769, 0.7139], ["Ta", 0.9638, 0.6376, 0.9341], ["Ta", 0.708, 0.0514, 0.7945], ["O", 0.2849, 0.4358, 0.9082], ["O", 0.3373, 0.1741, 0.648], ["O", 0.3738, 0.7124, 0.8279]]}, "structure_after_r2scan": {"lattice_angstrom": [[9.228, 5.328, 0.0], [-9.228, 5.328, 0.0], [0.0, 0.0, 44.899]], "sites_fractional": [["Si", 0.0024, 0.5035, 0.6122], ["Si", 0.1682, 0.837, 0.6112], ["Si", 0.9988, 0.9998, 0.6124], ["Si", 0.1632, 0.331, 0.6097], ["Si", 0.338, 0.6663, 0.6103], ["Si", 0.3333, 0.1696, 0.6103], ["Si", 0.5098, 0.5064, 0.61], ["Si", 0.668, 0.8355, 0.6092], ["Si", 0.4986, 0.0035, 0.6103], ["Si", 0.6676, 0.3355, 0.6111], ["Si", 0.8388, 0.6662, 0.6095], ["Si", 0.8327, 0.1671, 0.6108], ["C", 0.1696, 0.669, 0.5978], ["C", 0.3328, 0.0027, 0.5964], ["C", 0.1655, 0.166, 0.597], ["C", 0.3346, 0.498, 0.597], ["C", 0.5004, 0.8357, 0.5966], ["C", 0.5012, 0.335, 0.5966], ["C", 0.6726, 0.6713, 0.5955], ["C", 0.8351, 0.0026, 0.5966], ["C", 0.6676, 0.1681, 0.5969], ["C", 0.8356, 0.4986, 0.5965], ["C", 0.0029, 0.8365, 0.5967], ["C", 0.9992, 0.3353, 0.5972], ["Si", 0.1668, 0.6669, 0.5549], ["Si", 0.333, 0.0004, 0.5544], ["Si", 0.1662, 0.166, 0.5545], ["Si", 0.3333, 0.4992, 0.5545], ["Si", 0.4998, 0.8339, 0.5543], ["Si", 0.5002, 0.3334, 0.5545], ["Si", 0.6679, 0.6675, 0.554], ["Si", 0.834, 0.0005, 0.5545], ["Si", 0.667, 0.1669, 0.5546], ["Si", 0.8337, 0.4991, 0.5545], ["Si", 0.0007, 0.8345, 0.5546], ["Si", 0.9994, 0.3338, 0.5546], ["C", 0.1667, 0.5, 0.5404], ["C", 0.3333, 0.8333, 0.5404], ["C", 0.1667, 1.0, 0.5404], ["C", 0.3333, 0.3333, 0.5404], ["C", 0.5, 0.6667, 0.5404], ["C", 0.5, 0.1667, 0.5404], ["C", 0.6667, 0.5, 0.5404], ["C", 0.8333, 0.8333, 0.5404], ["C", 0.6667, 1.0, 0.5404], ["C", 0.8333, 0.3333, 0.5404], ["C", 0.0, 0.6667, 0.5404], ["C", 0.0, 0.1667, 0.5404], ["Si", 0.1667, 0.5, 0.4982], ["Si", 0.3333, 0.8333, 0.4982], ["Si", 0.1667, 1.0, 0.4982], ["Si", 0.3333, 0.3333, 0.4982], ["Si", 0.5, 0.6667, 0.4982], ["Si", 0.5, 0.1667, 0.4982], ["Si", 0.6667, 0.5, 0.4982], ["Si", 0.8333, 0.8333, 0.4982], ["Si", 0.6667, 1.0, 0.4982], ["Si", 0.8333, 0.3333, 0.4982], ["Si", 0.0, 0.6667, 0.4982], ["Si", 0.0, 0.1667, 0.4982], ["C", 0.1667, 0.6667, 0.4841], ["C", 0.3333, 0.0, 0.4841], ["C", 0.1667, 0.1667, 0.4841], ["C", 0.3333, 0.5, 0.4841], ["C", 0.5, 0.8333, 0.4841], ["C", 0.5, 0.3333, 0.4841], ["C", 0.6667, 0.6667, 0.4841], ["C", 0.8333, 0.0, 0.4841], ["C", 0.6667, 0.1667, 0.4841], ["C", 0.8333, 0.5, 0.4841], ["C", 0.0, 0.8333, 0.4841], ["C", 0.0, 0.3333, 0.4841], ["Si", 0.1667, 0.6667, 0.4421], ["Si", 0.3333, 0.0, 0.4421], ["Si", 0.1667, 0.1667, 0.4421], ["Si", 0.3333, 0.5, 0.4421], ["Si", 0.5, 0.8333, 0.4421], ["Si", 0.5, 0.3333, 0.4421], ["Si", 0.6667, 0.6667, 0.4421], ["Si", 0.8333, 0.0, 0.4421], ["Si", 0.6667, 0.1667, 0.4421], ["Si", 0.8333, 0.5, 0.4421], ["Si", 0.0, 0.8333, 0.4421], ["Si", 0.0, 0.3333, 0.4421], ["C", 1.0, 0.5, 0.4282], ["C", 0.1667, 0.8333, 0.4282], ["C", 0.0, 0.0, 0.4282], ["C", 0.1667, 0.3333, 0.4282], ["C", 0.3333, 0.6667, 0.4282], ["C", 0.3333, 0.1667, 0.4282], ["C", 0.5, 0.5, 0.4282], ["C", 0.6667, 0.8333, 0.4282], ["C", 0.5, 1.0, 0.4282], ["C", 0.6667, 0.3333, 0.4282], ["C", 0.8333, 0.6667, 0.4282], ["C", 0.8333, 0.1667, 0.4282], ["Si", 1.0, 0.5, 0.386], ["Si", 0.1667, 0.8333, 0.386], ["Si", 0.0, 0.0, 0.386], ["Si", 0.1667, 0.3333, 0.386], ["Si", 0.3333, 0.6667, 0.386], ["Si", 0.3333, 0.1667, 0.386], ["Si", 0.5, 0.5, 0.386], ["Si", 0.6667, 0.8333, 0.386], ["Si", 0.5, 1.0, 0.386], ["Si", 0.6667, 0.3333, 0.386], ["Si", 0.8333, 0.6667, 0.386], ["Si", 0.8333, 0.1667, 0.386], ["C", 0.1667, 0.6667, 0.372], ["C", 0.3333, 0.0, 0.372], ["C", 0.1667, 0.1667, 0.372], ["C", 0.3333, 0.5, 0.372], ["C", 0.5, 0.8333, 0.372], ["C", 0.5, 0.3333, 0.372], ["C", 0.6667, 0.6667, 0.372], ["C", 0.8333, 0.0, 0.372], ["C", 0.6667, 0.1667, 0.372], ["C", 0.8333, 0.5, 0.372], ["C", 0.0, 0.8333, 0.372], ["C", 0.0, 0.3333, 0.372], ["H", 0.1667, 0.6667, 0.3482], ["H", 0.3333, 0.0, 0.3482], ["H", 0.1667, 0.1667, 0.3482], ["H", 0.3333, 0.5, 0.3482], ["H", 0.5, 0.8333, 0.3482], ["H", 0.5, 0.3333, 0.3482], ["H", 0.6667, 0.6667, 0.3482], ["H", 0.8333, 0.0, 0.3482], ["H", 0.6667, 0.1667, 0.3482], ["H", 0.8333, 0.5, 0.3482], ["H", 0.0, 0.8333, 0.3482], ["H", 0.0, 0.3333, 0.3482], ["Si", 0.9951, 0.4955, 0.9986], ["Si", 0.1599, 0.8239, 0.0001], ["Si", 0.0028, 0.0011, 0.0015], ["Si", 0.164, 0.3299, 0.0017], ["Si", 0.3387, 0.6712, 0.9997], ["Si", 0.3307, 0.1632, 0.0025], ["Si", 0.4937, 0.4944, 0.9988], ["Si", 0.6708, 0.8364, 0.9991], ["Si", 0.4953, 0.9989, 0.9978], ["Si", 0.6613, 0.3328, 0.9994], ["Si", 0.8304, 0.666, 0.9981], ["Si", 0.8311, 0.1637, 0.9988], ["C", 0.1659, 0.6616, 0.0133], ["C", 0.3284, 0.9932, 0.0137], ["C", 0.1663, 0.1668, 0.0158], ["C", 0.3319, 0.5003, 0.0135], ["C", 0.5031, 0.8365, 0.0131], ["C", 0.4977, 0.3327, 0.0146], ["C", 0.6628, 0.6639, 0.012], ["C", 0.8343, 0.0003, 0.0141], ["C", 0.6633, 0.1652, 0.0126], ["C", 0.8309, 0.4997, 0.013], ["C", 0.9969, 0.8296, 0.0139], ["C", 0.9969, 0.3309, 0.0134], ["Si", 0.1664, 0.6653, 0.0557], ["Si", 0.3325, 0.9982, 0.0559], ["Si", 0.1664, 0.1668, 0.0569], ["Si", 0.3334, 0.5004, 0.0559], ["Si", 0.5009, 0.8345, 0.0556], ["Si", 0.5, 0.3338, 0.0562], ["Si", 0.666, 0.6658, 0.0552], ["Si", 0.8332, 0.0002, 0.0559], ["Si", 0.6657, 0.166, 0.0552], ["Si", 0.8331, 0.5003, 0.0554], ["Si", 0.9991, 0.8321, 0.0559], ["Si", 0.9991, 0.3329, 0.0558], ["C", 0.1667, 0.5, 0.07], ["C", 0.3333, 0.8333, 0.07], ["C", 0.1667, 1.0, 0.07], ["C", 0.3333, 0.3333, 0.07], ["C", 0.5, 0.6667, 0.07], ["C", 0.5, 0.1667, 0.07], ["C", 0.6667, 0.5, 0.07], ["C", 0.8333, 0.8333, 0.07], ["C", 0.6667, 1.0, 0.07], ["C", 0.8333, 0.3333, 0.07], ["C", 0.0, 0.6667, 0.07], ["C", 0.0, 0.1667, 0.07], ["Si", 0.1667, 0.5, 0.1122], ["Si", 0.3333, 0.8333, 0.1122], ["Si", 0.1667, 1.0, 0.1122], ["Si", 0.3333, 0.3333, 0.1122], ["Si", 0.5, 0.6667, 0.1122], ["Si", 0.5, 0.1667, 0.1122], ["Si", 0.6667, 0.5, 0.1122], ["Si", 0.8333, 0.8333, 0.1122], ["Si", 0.6667, 1.0, 0.1122], ["Si", 0.8333, 0.3333, 0.1122], ["Si", 0.0, 0.6667, 0.1122], ["Si", 0.0, 0.1667, 0.1122], ["C", 0.1667, 0.6667, 0.1262], ["C", 0.3333, 0.0, 0.1262], ["C", 0.1667, 0.1667, 0.1262], ["C", 0.3333, 0.5, 0.1262], ["C", 0.5, 0.8333, 0.1262], ["C", 0.5, 0.3333, 0.1262], ["C", 0.6667, 0.6667, 0.1262], ["C", 0.8333, 0.0, 0.1262], ["C", 0.6667, 0.1667, 0.1262], ["C", 0.8333, 0.5, 0.1262], ["C", 0.0, 0.8333, 0.1262], ["C", 0.0, 0.3333, 0.1262], ["Si", 0.1667, 0.6667, 0.1682], ["Si", 0.3333, 0.0, 0.1682], ["Si", 0.1667, 0.1667, 0.1682], ["Si", 0.3333, 0.5, 0.1682], ["Si", 0.5, 0.8333, 0.1682], ["Si", 0.5, 0.3333, 0.1682], ["Si", 0.6667, 0.6667, 0.1682], ["Si", 0.8333, 0.0, 0.1682], ["Si", 0.6667, 0.1667, 0.1682], ["Si", 0.8333, 0.5, 0.1682], ["Si", 0.0, 0.8333, 0.1682], ["Si", 0.0, 0.3333, 0.1682], ["C", 1.0, 0.5, 0.1821], ["C", 0.1667, 0.8333, 0.1821], ["C", 0.0, 0.0, 0.1821], ["C", 0.1667, 0.3333, 0.1821], ["C", 0.3333, 0.6667, 0.1821], ["C", 0.3333, 0.1667, 0.1821], ["C", 0.5, 0.5, 0.1821], ["C", 0.6667, 0.8333, 0.1821], ["C", 0.5, 1.0, 0.1821], ["C", 0.6667, 0.3333, 0.1821], ["C", 0.8333, 0.6667, 0.1821], ["C", 0.8333, 0.1667, 0.1821], ["Si", 1.0, 0.5, 0.2243], ["Si", 0.1667, 0.8333, 0.2243], ["Si", 0.0, 0.0, 0.2243], ["Si", 0.1667, 0.3333, 0.2243], ["Si", 0.3333, 0.6667, 0.2243], ["Si", 0.3333, 0.1667, 0.2243], ["Si", 0.5, 0.5, 0.2243], ["Si", 0.6667, 0.8333, 0.2243], ["Si", 0.5, 1.0, 0.2243], ["Si", 0.6667, 0.3333, 0.2243], ["Si", 0.8333, 0.6667, 0.2243], ["Si", 0.8333, 0.1667, 0.2243], ["C", 0.1667, 0.6667, 0.2384], ["C", 0.3333, 0.0, 0.2384], ["C", 0.1667, 0.1667, 0.2384], ["C", 0.3333, 0.5, 0.2384], ["C", 0.5, 0.8333, 0.2384], ["C", 0.5, 0.3333, 0.2384], ["C", 0.6667, 0.6667, 0.2384], ["C", 0.8333, 0.0, 0.2384], ["C", 0.6667, 0.1667, 0.2384], ["C", 0.8333, 0.5, 0.2384], ["C", 0.0, 0.8333, 0.2384], ["C", 0.0, 0.3333, 0.2384], ["H", 0.1667, 0.6667, 0.2622], ["H", 0.3333, 0.0, 0.2622], ["H", 0.1667, 0.1667, 0.2622], ["H", 0.3333, 0.5, 0.2622], ["H", 0.5, 0.8333, 0.2622], ["H", 0.5, 0.3333, 0.2622], ["H", 0.6667, 0.6667, 0.2622], ["H", 0.8333, 0.0, 0.2622], ["H", 0.6667, 0.1667, 0.2622], ["H", 0.8333, 0.5, 0.2622], ["H", 0.0, 0.8333, 0.2622], ["H", 0.0, 0.3333, 0.2622], ["Dy", 0.7751, 0.3684, 0.7775], ["O", 0.8522, 0.6601, 0.645], ["O", 0.7877, 0.5757, 0.7046], ["N", 0.9921, 0.0059, 0.6515], ["O", 0.6034, 0.1412, 0.7837], ["Dy", 0.8358, 0.4018, 0.684], ["O", 0.4227, 0.7402, 0.8833], ["O", 0.1441, 0.7986, 0.9632], ["O", 0.0425, 0.765, 0.7767], ["Dy", 0.3473, 0.4584, 0.6725], ["O", 0.3185, 0.9611, 0.889], ["O", 0.1202, 0.6714, 0.8431], ["O", 0.7816, 0.5072, 0.8149], ["O", 0.5571, 0.5058, 0.8688], ["Ta", 0.5008, 0.176, 0.6703], ["O", 0.8783, 0.8153, 0.8503], ["O", 0.2801, 0.628, 0.7668], ["O", 0.0333, 0.8157, 0.9109], ["O", 0.1346, 0.7787, 0.7121], ["O", 0.7798, 0.6818, 0.7566], ["N", 0.6582, 0.9678, 0.8332], ["O", 0.4702, 0.3958, 0.7028], ["N", 0.6557, 0.3292, 0.6497], ["Dy", 0.6203, 0.9589, 0.6787], ["O", 0.6369, 0.0625, 0.9045], ["O", 0.8289, 0.164, 0.9625], ["O", 0.0185, 0.0076, 0.9658], ["O", 0.1727, 0.8425, 0.6482], ["Ta", 0.9685, 0.6943, 0.737], ["Dy", 0.2313, 0.7546, 0.801], ["Ta", 0.4366, 0.7018, 0.7329], ["Dy", 0.2686, 0.9805, 0.9342], ["O", 0.4795, 0.9914, 0.9608], ["Dy", 0.3695, 0.5271, 0.7994], ["O", 0.1244, 0.5876, 0.8987], ["Ta", 0.6001, 0.4494, 0.8325], ["O", 0.8653, 0.9755, 0.7876], ["O", 0.1476, 0.3183, 0.6469], ["Dy", 0.1192, 0.8772, 0.8629], ["N", 0.9358, 0.5001, 0.7411], ["Dy", 0.6258, 0.5288, 0.9234], ["N", 0.4902, 0.0187, 0.6488], ["Dy", 0.8567, 0.7631, 0.8047], ["O", 0.6743, 0.7573, 0.9071], ["O", 0.3203, 0.0931, 0.77], ["Dy", 0.5368, 0.8536, 0.9303], ["O", 0.6355, 0.1713, 0.7016], ["Dy", 0.4839, 0.052, 0.7409], ["N", 0.3295, 0.9527, 0.8263], ["Dy", 0.0993, 0.4226, 0.7399], ["Dy", 0.5114, 0.0241, 0.8633], ["O", 0.4612, 0.5295, 0.754], ["N", 0.183, 0.1076, 0.8345], ["O", 0.4358, 0.3579, 0.8072], ["O", 0.5176, 0.2389, 0.8435], ["Dy", 0.19, 0.5145, 0.9374], ["Dy", 0.1507, 0.9777, 0.6839], ["Ta", 0.2366, 0.5992, 0.8629], ["Dy", 0.0547, 0.2088, 0.8118], ["O", 0.1708, 0.3292, 0.9644], ["O", 0.835, 0.1655, 0.6483], ["Dy", 0.6329, 0.7633, 0.8592], ["Dy", 0.7483, 0.2614, 0.9333], ["O", 0.3597, 0.1054, 0.7077], ["O", 0.8082, 0.4899, 0.911], ["O", 0.0108, 0.5121, 0.6495], ["O", 0.3568, 0.6853, 0.9625], ["O", 0.473, 0.4767, 0.9616], ["N", 0.3259, 0.1652, 0.965], ["Ta", 0.3451, 0.1246, 0.8132], ["O", 0.6515, 0.3372, 0.9632], ["N", 0.6074, 0.7145, 0.7114], ["O", 0.3474, 0.657, 0.6469], ["N", 0.1984, 0.4139, 0.8434], ["O", 0.6867, 0.848, 0.9626], ["O", 0.1822, 0.312, 0.7726], ["Ta", 0.2977, 0.2813, 0.9389], ["O", 0.8783, 0.2357, 0.79], ["Ta", 0.6165, 0.5324, 0.7289], ["O", 0.5306, 0.5261, 0.6457], ["Dy", 0.7957, 0.8957, 0.7407], ["O", 0.1499, 0.1942, 0.7025], ["N", 0.5827, 0.8886, 0.7614], ["Dy", 0.8853, 0.8926, 0.9313], ["O", 0.4288, 0.8563, 0.7097], ["O", 0.4533, 0.3108, 0.9116], ["N", 0.2771, 0.5602, 0.7086], ["O", 0.9798, 0.3204, 0.6984], ["Dy", 0.2071, 0.6871, 0.6764], ["Dy", 0.3017, 0.2958, 0.8728], ["O", 0.8303, 0.0233, 0.6999], ["Ta", 0.9909, 0.1658, 0.6757], ["N", 0.8346, 0.6725, 0.9582], ["Dy", 0.787, 0.7656, 0.6736], ["O", 0.6673, 0.8402, 0.6457], ["O", 0.5936, 0.3634, 0.7505], ["O", 0.614, 0.6319, 0.8165], ["N", 0.9865, 0.494, 0.9595], ["O", 0.1738, 0.1307, 0.9106], ["Dy", 0.3215, 0.2589, 0.7406], ["O", 0.9492, 0.8578, 0.7133], ["Ta", 0.9612, 0.6318, 0.935], ["Ta", 0.7002, 0.0281, 0.794], ["O", 0.2839, 0.4284, 0.9075], ["O", 0.3338, 0.1704, 0.6481], ["O", 0.3682, 0.692, 0.8275]]}, "definitions": "The barrier for holes is the channel's valence edge less the insulator's, and that for electrons is the insulator's conduction edge less the channel's. By our own rule, the glass's valence edge passes over one filled level for every 20 anions, which in oxides usually puts it 0.2 to 0.7 eV under the highest, and with nitrogen can put it further. Its conduction edge passes over up to as many empty levels that are spread over fewer than ten atoms.", "run_times": ["r²SCAN and HSE06 on the channel's crystal in our DFT code (8 atoms): 8 s on 16 vCPUs (Intel Xeon).", "melt, quench and vibrations of the glass with PET-MAD, 6 runs (98 atoms): 1,190 to 1,310 s each on 4 vCPUs (Intel Xeon).", "r²SCAN relaxation of the glass in our DFT code, 6 runs (98 atoms): 149 to 1,296 s each on 16 vCPUs (Intel Xeon).", "levels of the glass in our DFT code, once with HSE06 and twice with dielectric-dependent PBE0, 6 runs (98 atoms): 346 to 467 s each on 16 vCPUs (Intel Xeon).", "melt and quench of the insulator on the channel with PET-MAD, 10 runs (274 atoms): 552 to 1,794 s each on 16 vCPUs (AMD EPYC, Intel Xeon).", "r²SCAN relaxation of the stack in our DFT code, 10 runs (370 atoms): 168 to 828 s each on 16 vCPUs (Intel Xeon)."]}